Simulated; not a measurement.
{"formula": "SrSiAs2", "space_group": "I-42d", "property": "band gap", "method": {"name": "HSE06, without phonons or spin–orbit coupling, but for the values that name the coupling", "program": "dft", "known_error": "In our tests on 150 semiconductors to which it gave 1 to 4 eV, HSE06 missed the measured gap by 0.3 eV on average, and was up to about 1 eV too narrow in ionic ones."}, "notes": ["HSE06's band edges were sought on its k-mesh, at points where the ground state's bands lie at or near their edges, and where its own levels pointed to a narrower gap. So a place that symmetry doesn't fix is usually taken from those bands, and is only rough.", "Coordinates of k are in the reciprocal axes of the conventional cell."], "values": {"band_gap_eV": 1.35, "gap_type": "indirect", "valence_top_at": "Γ", "conduction_bottom_at": "near k = (0.65, 0, 0)", "least_direct_gap_eV": 1.58, "least_direct_gap_at": "Γ", "band_gap_with_spin_orbit_eV": 1.34}, "structure": {"cell": {"a": 7.091, "c": 7.968}, "sites": [["Sr", "4a", 0, 0, 0], ["Si", "4b", 0, 0, 0.5], ["As", "8d", 0.3356, 0.25, 0.125]], "relaxed_in": "r²SCAN+rVV10", "starting_structure": "a calculated one from the Alexandria database"}, "ground_state": {"method": "r²SCAN+rVV10", "program": "dft", "energy_above_hull_meV_per_atom": 26, "band_gap_eV": 1.09, "magnetic_order": "none"}, "notes_on_the_results": {"notes": ["The gap with spin–orbit coupling is HSE06's, less the 0.01 eV that the coupling takes from the gap in r²SCAN on this structure."]}, "run_times": {"this_property": ["HSE06 single point with band energies (8 atoms, 5×5×5 k-mesh, bands at 4 k-points): 39 s on 16 vCPUs (AMD EPYC).", "r²SCAN single point, 2 runs (8 atoms): 8 s (75 k-points) and 15 s (192 k-points) on 4 vCPUs (AMD EPYC).", "r²SCAN single point with band energies, 3 runs (8 atoms, 75 k-points): from 11 s (bands at 10 k-points) to 15 s (bands at 15 k-points) on 4 vCPUs (AMD EPYC), summing to 41 s.", "r²SCAN+SOC single point with band energies (8 atoms, 75 k-points, with a search for the band edges over many further k-points): 19 s on 16 vCPUs (AMD EPYC).", "Together these used 20 vCPU-minutes.", "Of these, the runs added for a study of the band edges with spin–orbit coupling (methods run: r²SCAN, r²SCAN+SOC) used 9.3 vCPU-minutes.", "A calculation may also rest on runs that weren't added for it."]}}